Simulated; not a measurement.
{"formula": "RbCoFe2Br8", "space_group": "P1", "property": "electric field gradients and quadrupole couplings", "method": {"name": "r²SCAN+U+rVV10 (U = 2.3 eV on Co and 2.5 eV on Fe)", "program": "dft", "known_error": "In our tests on 74 crystals, none a known magnet or with a U, 83 quadrupole couplings lay typically 10% from the measured ones, but small ones can be far off, and in four salts with nearly degenerate d orbitals Fe's Mössbauer splittings were mostly 1.6 to 3 times too large."}, "notes": ["The gradients are for atoms at rest. Vzz is the tensor's principal value of largest size. A coupling is the size of eQVzz/h, for the isotope's tabulated quadrupole moment Q (Stone, IAEA, INDC(NDS)-0833, 2021). A site's number counts its element's sites in the structure's order.", "The gradients are those of the magnetic state, whose order, uneven filling of the orbitals or slight distortion can give a site a gradient or an asymmetry that the structure's symmetry forbids. Where it makes a site's atoms differ, the largest is given. An NQR line leaves out the hyperfine field of that order, which would split it.", "The remaining notes are on the crystal's structure and ground state.", "In our tests on five chlorides and bromides, the gap in r²SCAN with a U was up to 1.5 eV too narrow.", "r²SCAN+U+rVV10 can choose the wrong magnetic order, or give one to a crystal that really has none.", "With a U, an order of the d orbitals can distort a crystal far more than it really does."], "caution": "Some of these results are doubtful; see the notes after them.", "structure": {"cell": {"a": 6.454, "b": 6.498, "c": 9.558, "alpha": 82.96, "beta": 82.58, "gamma": 69.48}, "sites": [["Rb", "1a", 0, 0, 0], ["Co", "1a", 0.9943, 0.0002, 0.5169], ["Fe", "1a", 0.3975, 0.3963, 0.3025], ["Fe", "1a", 0.6288, 0.6297, 0.7196], ["Br", "1a", 0.2181, 0.7276, 0.7048], ["Br", "1a", 0.2436, 0.2459, 0.5094], ["Br", "1a", 0.2807, 0.7872, 0.3044], ["Br", "1a", 0.3242, 0.3133, 0.088], ["Br", "1a", 0.685, 0.6772, 0.9548], ["Br", "1a", 0.727, 0.2199, 0.7074], ["Br", "1a", 0.7669, 0.7676, 0.4904], ["Br", "1a", 0.7912, 0.2823, 0.3057]], "relaxed_in": "r²SCAN+U+rVV10 (U = 2.3 eV on Co and 2.5 eV on Fe)", "starting_structure": "a calculated one from the Alexandria database"}, "values": {"sites": {"Rb": {"Vzz_1e21_V_per_m2": -3.48, "asymmetry": 0.39, "isotope": "87Rb", "quadrupole_coupling_size_MHz": 11.2, "highest_NQR_line_MHz": 5.77}, "Co": {"Vzz_1e21_V_per_m2": 7.8, "asymmetry": 0.1, "isotope": "59Co", "quadrupole_coupling_size_MHz": 79.3, "highest_NQR_line_MHz": 17.0}, "Fe1": {"Vzz_1e21_V_per_m2": -2.28, "asymmetry": 0.51}, "Fe2": {"Vzz_1e21_V_per_m2": 15.4, "asymmetry": 0.52}, "Br1": {"Vzz_1e21_V_per_m2": 21.1, "asymmetry": 0.76, "Vzz_axis": "at 31° to its shortest bond (to Fe)", "isotope": "79Br", "quadrupole_coupling_size_MHz": 158, "highest_NQR_line_MHz": 85.9}, "Br2": {"Vzz_1e21_V_per_m2": 24.6, "asymmetry": 0.6, "Vzz_axis": "at 17° to its shortest bond (to Fe)", "isotope": "79Br", "quadrupole_coupling_size_MHz": 184, "highest_NQR_line_MHz": 97.1}, "Br3": {"Vzz_1e21_V_per_m2": 23.7, "asymmetry": 0.46, "Vzz_axis": "at 14° to its shortest bond (to Fe)", "isotope": "79Br", "quadrupole_coupling_size_MHz": 177, "highest_NQR_line_MHz": 91.5}, "Br4": {"Vzz_1e21_V_per_m2": 21.9, "asymmetry": 0.07, "Vzz_axis": "towards a neighbouring Fe", "isotope": "79Br", "quadrupole_coupling_size_MHz": 164, "highest_NQR_line_MHz": 81.9}, "Br5": {"Vzz_1e21_V_per_m2": 18.6, "asymmetry": 0.14, "Vzz_axis": "towards a neighbouring Fe", "isotope": "79Br", "quadrupole_coupling_size_MHz": 139, "highest_NQR_line_MHz": 69.6}, "Br6": {"Vzz_1e21_V_per_m2": 20.6, "asymmetry": 0.61, "Vzz_axis": "at 34° to its shortest bond (to Fe)", "isotope": "79Br", "quadrupole_coupling_size_MHz": 154, "highest_NQR_line_MHz": 81.5}, "Br7": {"Vzz_1e21_V_per_m2": -20.6, "asymmetry": 0.85, "Vzz_axis": "at 90° to its shortest bond (to Fe)", "isotope": "79Br", "quadrupole_coupling_size_MHz": 154, "highest_NQR_line_MHz": 85.8}, "Br8": {"Vzz_1e21_V_per_m2": 23.9, "asymmetry": 0.51, "Vzz_axis": "at 15° to its shortest bond (to Fe)", "isotope": "79Br", "quadrupole_coupling_size_MHz": 179, "highest_NQR_line_MHz": 93.2}}}, "ground_state": {"method": "r²SCAN+U+rVV10", "program": "dft", "energy_above_hull_meV_per_atom": 79, "magnetic_order": "ferrimagnetic", "kind_of_order_is_decided_in_this_method": false}, "notes_on_the_results": {"notes": ["By Löwdin's projections, Br2's p orbital along the axis of Vzz holds 1.70 electrons, and the two across it 1.88 each on average; Br3's p orbital along the axis of Vzz holds 1.72 electrons, and the two across it 1.89 each on average; Br8's p orbital along the axis of Vzz holds 1.72 electrons, and the two across it 1.89 each on average. These counts move charge from anions to cations, so they compare only between sites with like neighbours, and to about 0.03 electron. In our tests an imbalance of under 0.2 electron followed the gradient poorly.", "Where the asymmetry is near 1, Vzz's sign and axis say little.", "The remaining notes are on the crystal's structure and ground state.", "The crystal's structure is within 0.1 Å of space group Cm.", "The crystal's relaxation began in space group C2/m with 12 atoms in the primitive cell, and didn't keep that symmetry.", "The magnetic order is undecided, since the lowest states are too close to rank with confidence.", "The electrons with a U may settle in several states, and this is the lowest that a search found in this cell."]}, "run_times": {"this_property": ["r²SCAN+U+rVV10 single point with electric field gradients (12 atoms, 120 k-points, spin-polarised): 2.1 min on 16 vCPUs (Intel Xeon).", "r²SCAN+U+rVV10 single point (12 atoms, 120 k-points, spin-polarised): 3.1 min on 16 vCPUs (Intel Xeon).", "Together these used 85 vCPU-minutes."]}}